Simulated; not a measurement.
{"formula": "GeTe2F12", "space_group": "Pnnm", "property": "relaxed structure and formation energy", "method": {"name": "r²SCAN", "program": "dft", "known_error": "On layered and molecular crystals in our tests, it missed measured formation enthalpies by 0.09 eV per atom on average, and without dispersion forces made volumes 4% too large. Its competing phases and elements may have used any of our builds. Put on one zero, their energies agreed within 0.13 meV per atom in nine of ten, but about one magnetic run in fifty ended in another state."}, "notes": ["The values with spin–orbit coupling rest on a further run, with no atom moved. All the others leave it out.", "The hull is built from a list of measured and predicted phases of these elements, in the same method. Most of those were relaxed by a learned potential and then loosely by DFT, which in a few left the potential's cell as it was.", "A label such as F1 counts that element's sites, in the structure's order.", "The formation energy is relative to diamond Ge, trigonal Te and F₂ molecules.", "Our list of phases has no other structure of this formula, so none was compared.", "The gap of a halide in r²SCAN is typically 25 to 35% too narrow, by our tests."], "values": {"formation_energy_eV_per_atom": -2.371, "energy_above_hull_meV_per_atom": 0, "cohesive_energy_eV_per_atom": 3.64, "band_gap_eV": 5.7, "gap_is_direct": false, "least_direct_gap_eV": 5.72, "density_g_per_cm3": 3.77, "volume_Å3_per_atom": 16.3, "magnetic_order": "none", "formation_energy_with_spin_orbit_eV_per_atom": -2.362, "band_gap_with_spin_orbit_eV": 5.63, "least_direct_gap_with_spin_orbit_eV": 5.66, "dimensions_of_bonding": 1, "is_polar": false, "nearest_neighbours_Å": {"Ge–F": 1.8, "Te–F": 1.86}, "neighbours": {"Ge": "6 F (2 at 1.80 and 4 at 1.81 Å) [GeF₆ octahedron]", "Te": "6 F (3 at 1.86, 2 at 2.38 and 1 at 2.40 Å) [TeF₃ trigonal pyramid]", "F1": "1 Ge at 1.80 Å", "F2": "1 Te at 1.86 Å", "F3": "1 Te at 1.86 Å", "F4": "1 Ge at 1.81 Å and 1 Te at 2.38 Å (Ge–F–Te 143°)"}, "lowest_mixture_of_other_formulas": [{"formula": "TeF4", "space_group": "P2_12_12_1", "share_of_atoms": 0.667, "formation_energy_eV_per_atom": -2.231, "structure_is_from": "the Materials Project"}, {"formula": "GeF4", "space_group": "Cmce", "share_of_atoms": 0.333, "formation_energy_eV_per_atom": -2.532, "structure_is_from": "our own calculations"}], "energy_above_that_mixture_meV_per_atom": -40}, "structure": {"cell": {"a": 7.09, "b": 10.832, "c": 6.369}, "sites": [["Ge", "2a", 0, 0, 0], ["Te", "4g", 0.3848, 0.2944, 0], ["F", "4g", 0.1621, 0.1274, 0], ["F", "4g", 0.3828, 0.6254, 0], ["F", "8h", 0.0176, 0.69, 0.2946], ["F", "8h", 0.1395, 0.924, 0.1989]], "relaxed_in": "r²SCAN", "before_relaxation": {"source": "a guess, made by putting other elements into another crystal's structure, and relaxing or resizing it with learned potentials", "space_group": "Pnnm", "cell": {"a": 7.761, "b": 10.166, "c": 6.411}, "sites": [["Ge", "2a", 0, 0, 0], ["Te", "4g", 0.3863, 0.2831, 0], ["F", "4g", 0.1462, 0.1373, 0], ["F", "4g", 0.3905, 0.6462, 0], ["F", "8h", 0.0405, 0.6642, 0.2963], ["F", "8h", 0.1284, 0.9205, 0.1975]]}}, "notes_on_the_results": {"notes": ["DFT reaches this structure both by itself and after a learned potential has taken the relaxation's first steps. No distortion of lower symmetry was looked for, except any that an order of spins or orbitals brings, so the crystal may be unstable against one.", "Through its 6 F, Ge shares corners with 6 Te. Through its 6 F, Te shares corners with 3 Ge.", "The strongest bonds, judged by their lengths, form chains, and the shortest contact between those is Te–F at 2.40 Å.", "The GeF₄ in the mixture lies 4 meV per atom below a measured form, which is in space group I-43m (COD 1530188).", "No moments survive from a start with parallel spins.", "The band gap is indirect, from a point near k = (0, 0, 0.14) to a point near k = (0, 0, 0.3). At their nearest, the two edges' k-points lie 0.15 Å⁻¹ apart. The least direct gap lies at a point near k = (0, 0, 0.27). Here k is in the reciprocal axes of the conventional cell."]}, "run_times": {"relaxation_and_ground_state": ["The learned potential PET-MAD, first guess at the structure, which DFT may not use (30 atoms): 14 s on 4 vCPUs (Intel Xeon).", "r²SCAN single point, 3 runs (30 atoms): from 13 s (18 k-points) to 36 s (24 k-points, spin-polarised) on 4 vCPUs (AMD EPYC), summing to 84 s.", "r²SCAN relaxation, 4 runs (30 atoms): from 7 s (18 k-points, 2 steps) to 30 s (24 k-points, 14 steps) on 16 vCPUs (AMD EPYC), summing to 73 s.", "r²SCAN single point with band energies, 2 runs (30 atoms, 24 k-points): 13 s (bands at 21 k-points) and 18 s (bands at 57 k-points) on 16 vCPUs (AMD EPYC).", "r²SCAN+SOC single point with band energies (30 atoms, 18 k-points, bands at 16 k-points): 32 s on 16 vCPUs (AMD EPYC).", "Together these used 43 vCPU-minutes."]}}